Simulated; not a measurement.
{"formula": "BaEuF5", "space_group": "C2/c", "property": "band gap", "method": {"name": "HSE06, without phonons or spin–orbit coupling", "program": "dft", "known_error": "We have no test on trivalent europium, whose empty 4f level may set the gap, and in our tests on three chalcogenides of divalent europium, whose gaps start from 4f levels, HSE06 was 1 to 1.5 eV narrower than the measured gap."}, "notes": ["HSE06 with spin–orbit coupling isn't set up here for magnets.", "Spin–orbit coupling, which is left out, splits a partly filled f shell, and may change this gap markedly.", "Coordinates of k are in the reciprocal axes of the conventional cell.", "The remaining notes are on the crystal's structure and ground state.", "r²SCAN puts Eu's filled 4f levels too high, which narrows the gap of a compound of divalent Eu or closes it, and its volume can be 5% too small. It also binds trivalent Eu too weakly, by about 0.6 eV for each Eu atom beyond its usual error, in our test against measurement.", "r²SCAN can choose the wrong magnetic order, or give one to a crystal that really has none."], "caution": "The crystal's structure or ground state is in some doubt; see the notes after the results.", "structure": {"cell": {"a": 4.465, "b": 16.386, "c": 5.95, "beta": 92.83}, "sites": [["Ba", "4e", 0, 0.1744, 0.25], ["Eu", "4e", 0, 0.4258, 0.25], ["F", "4e", 0, 0.8813, 0.25], ["F", "8f", 0.0128, 0.3139, 0.0086], ["F", "8f", 0.2263, 0.4628, 0.5976]], "relaxed_in": "r²SCAN", "starting_structure": "a calculated one, made by putting other elements into a structure from the Materials Project or the Crystallography Open Database and relaxing it with the learned potential PET-OMat"}, "values": {"band_gap_eV": 5.31, "gap_type": "indirect, but nearly direct", "valence_top_at": "Γ", "conduction_bottom_at": "zone-boundary point k = (0, 1, 0.5)", "least_direct_gap_eV": 5.32, "least_direct_gap_at": "Γ", "band_gap_with_spin_orbit_eV": null}, "ground_state": {"method": "r²SCAN", "program": "dft", "energy_above_hull_meV_per_atom": 0, "band_gap_eV": 1.01, "magnetic_order": "antiferromagnetic", "kind_of_order_is_decided_in_this_method": false}, "notes_on_the_results": {"notes": ["The remaining notes are on the crystal's structure and ground state.", "Its Eu has a moment of about 6 μB, which marks it as trivalent, or nearly so. The real trivalent ion has no moment in its ground state, since its orbital moment, which is left out here, cancels its spin. r²SCAN also puts its one empty majority-spin 4f level at or just above the Fermi level, which closes any real gap or makes it far too narrow.", "The magnetic order is undecided, since the lowest states are too close to rank with confidence.", "The gap depends on the order: in r²SCAN and on the same k-points, another state, with a net moment of 6.0 μB per formula unit, has a gap that is 0.07 eV narrower."]}, "run_times": {"this_property": ["HSE06 single point with band energies (14 atoms, 36 k-points, bands at 6 k-points, spin-polarised): 54 s on 16 vCPUs (Intel Xeon)."]}}